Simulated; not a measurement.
{"formula": "Ge2Sb2Se5", "space_group": "P-3m1", "property": "Seebeck coefficient against doping and temperature", "of": {"carriers": "holes"}, "method": {"name": "Boltzmann equation at a constant relaxation time, on HSE06's bands with spin–orbit coupling, as our own script fitted them to its levels and r²SCAN's", "program": "The DFT code and BoltzTraP2 26.3.1", "known_error": "In our tests on five undoped semimetals at 300 K, it had the wrong sign in two, and missed the measured coefficients by 8 to 79 μV/K, while it gave another, Fe₂VAl, a false gap of about 1 eV. In later tests with the DFT code on ScAs and WSi₂, whose bands overlap by over 1 eV, it had the right signs, and missed their small coefficients by up to 7 μV/K. In our tests on 16 doped crystals with gaps under 1 eV in r²SCAN, it missed 66 measured coefficients by 20 μV/K in the median, and nine in ten by under 70. Our checks add no k-points between the lines that a note describes, so a value can occasionally be off by several times what they show, above all where many bands cross near an edge, as in a supercell."}, "notes": ["Each mass is that of one parabolic band with as many holes and the same conductivity or Seebeck coefficient. Those are of the holes alone, and count the undoped crystal's own among them.", "The values without an axis are for grains of all orientations side by side.", "While one sign of carrier conducts, the coefficient depends on how the relaxation time changes with energy, and not on its length. The second set of values has scattering in proportion to the density of states, which in doped crystals missed measurements by more, nearly always falling short, and sometimes had the wrong sign. Among undoped semimetals it had the measured sign in CoSi, NbP, NbAs, TaAs and ScAs, but on r²SCAN's bands not in Fe₂VAl.", "Doping only moves the Fermi level in the static crystal's bands, which is crude at 10²¹ per cm³. Phonon drag and polarons are left out, and whether the crystal can be so doped or so heated isn't calculated."], "caution": "Some of these results are doubtful; see the notes after them.", "values": {"net_doping_per_cm3": [1e+18, 1e+19, 1e+20, 1e+21], "seebeck_coefficient_microvolt_per_K": {"300 K": [14, 37, 78, 11], "600 K": [-9, -1, 56, 22], "900 K": [-25, -21, 13, 38]}, "seebeck_coefficient_with_scattering_by_density_of_states_microvolt_per_K": {"300 K": [31, 33, 13, 13], "600 K": [14, 15, 24, 17], "900 K": [15, 16, 23, 19]}, "seebeck_coefficient_by_axis_microvolt_per_K": {"a": {"300 K": [42, 62, 83, 8], "600 K": [11, 19, 69, 16], "900 K": [-16, -12, 23, 30]}, "c": {"300 K": [-64, -40, 53, 26], "600 K": [-70, -65, -5, 47], "900 K": [-56, -54, -27, 70]}}, "conductivity_over_relaxation_time_1e18_per_ohm_m_s": {"300 K": [5.2, 5.4, 11, 30], "600 K": [10, 11, 12, 30], "900 K": [15, 15, 16, 31]}, "conductivity_over_relaxation_time_by_axis_1e18_per_ohm_m_s": {"a": {"300 K": [5.7, 6.1, 14, 36], "600 K": [12, 12, 15, 37], "900 K": [18, 18, 19, 37]}, "c": {"300 K": [4.1, 3.9, 5.8, 17], "600 K": [7.6, 7.5, 6.9, 17], "900 K": [10, 9.9, 9.2, 18]}}, "undoped_seebeck_coefficient_microvolt_per_K": {"300 K": 11, "600 K": -10, "900 K": -25}, "undoped_seebeck_coefficient_with_scattering_by_density_of_states_microvolt_per_K": {"300 K": 30, "600 K": 14, "900 K": 15}, "undoped_seebeck_coefficient_by_axis_microvolt_per_K": {"a": {"300 K": 39, "600 K": 10, "900 K": -16}, "c": {"300 K": -66, "600 K": -71, "900 K": -57}}, "undoped_conductivity_over_relaxation_time_1e18_per_ohm_m_s": {"300 K": 5.2, "600 K": 10, "900 K": 15}, "undoped_conductivity_over_relaxation_time_by_axis_1e18_per_ohm_m_s": {"a": {"300 K": 5.7, "600 K": 12, "900 K": 18}, "c": {"300 K": 4.2, "600 K": 7.7, "900 K": 10}}, "undoped_carriers_of_each_sign_per_cm3": {"300 K": 2e+19, "600 K": 5.9e+19, "900 K": 1.2e+20}, "fermi_level_below_the_valence_band_top_eV": {"300 K": [0.03, 0.04, 0.1, 0.4], "600 K": [0.03, 0.04, 0.09, 0.4], "900 K": [0.04, 0.05, 0.08, 0.39]}, "conductivity_mass_in_electron_masses": {"300 K": [0.18, 0.18, 0.25, 0.95], "600 K": [0.29, 0.3, 0.34, 0.93], "900 K": [0.41, 0.42, 0.45, 0.93]}, "seebeck_mass_in_electron_masses": {"300 K": [0.56, 0.57, 0.65, 0.37], "600 K": [0.6, 0.6, 0.6, 0.36], "900 K": [0.57, 0.57, 0.55, 0.45]}, "highest_power_factor_over_relaxation_time_1e10_W_per_m_K2_s": {"300 K": 6.9, "600 K": 6.5, "900 K": 4.7}, "doping_at_that_power_factor_per_cm3": {"300 K": 1e+20, "600 K": 2e+20, "900 K": 4e+20}, "seebeck_coefficient_at_that_power_factor_microvolt_per_K": {"300 K": 78, "600 K": 63, "900 K": 46}, "overlap_of_these_bands_eV": 0.03}, "structure": {"cell": {"a": 3.948, "c": 16.946}, "sites": [["Ge", "2c", 0, 0, 0.3393], ["Sb", "2d", "1/3", "2/3", 0.1129], ["Se", "1a", 0, 0, 0], ["Se", "2d", "1/3", "2/3", 0.4145], ["Se", "2d", "1/3", "2/3", 0.7929]], "relaxed_in": "r²SCAN+rVV10", "starting_structure": "a calculated one from the Alexandria database"}, "ground_state": {"method": "r²SCAN+rVV10", "program": "dft", "energy_above_hull_meV_per_atom": 65, "magnetic_order": "none"}, "notes_on_the_results": {"notes": ["The bands are r²SCAN's, corrected by a fit to HSE06's own levels at 35 k-points. Near the edges the fit misses a point that is left out of it by about 7 meV, on average.", "The bands have an overlap of 0.03 eV, against an overlap of 0.07 eV in r²SCAN with spin–orbit coupling. A narrow gap or an overlap can change much with the method, and these results with it. HSE06 was made self-consistent on a thin k-mesh, which can widen a narrow gap by about 0.05 eV.", "The sums count the calculated bands' states within 1.2 eV of the band edges, with BoltzTraP2's limit on the Fermi function's argument (fd._FD_XMAX) set to 60. For the second set, our script finds the mean squared velocity at each energy in bins of 0.005 meV, on up to eight randomly shifted k-meshes.", "BoltzTraP2 interpolated the bands from 2,721 k-points that symmetry leaves distinct, and misses further points near the edges by about 1 meV. The crystal's lattice planes lie up to 16.9 Å apart, so each k-point near a band edge was put on a line of 16 across the zone, at right angles to those planes. As a check, the sums were repeated with lines of half as many, and with a Fourier series that is smoother from one line to the next, and on a coarser mesh of the interpolated bands, each time with other random shifts. That changes the given tables of Seebeck coefficients and conductivities by 1% or less, with a coefficient's size taken as at least 86 μV/K and at most 500.", "If the real crystal has a gap, even HSE06 may leave it too narrow or closed, since the structure was relaxed without one, which can move the bonds that set it.", "The undoped crystal's own electrons and holes change the coefficient by 10 μV/K or more up to 10¹⁹ per cm³ at 300 K, up to 10²⁰ at 600 K and up to 10²⁰ at 900 K, and the second set's often at heavier doping and lower temperature too. Those values, of which some even have their sign reversed, hang on the overlap, and on giving electrons and holes the same relaxation time.", "The undoped values hang on the overlap, and the coefficient above all on the assumption that electrons and holes have the same relaxation time. At 600 and 900 K the two sets disagree even in its sign, so the bands alone don't settle it.", "The highest power factor is sought among the dopings of 10¹⁷ to 10²¹ per cm³ that give the coefficient the carriers' own sign, and leave the Fermi level within 0.5 eV of the overlap. At 300, 600 and 900 K its coefficient is under 100 μV/K in size, so the carriers' own conduction of heat would leave a poor thermoelectric.", "The remaining notes are on the crystal's structure and ground state.", "Another structure of this formula, one from OQMD in space group P-3m1 too but with its atoms arranged differently, lies 22 meV per atom below the crystal.", "The ground state's bands, in r²SCAN+rVV10, touch or overlap only slightly, and that functional can close a real gap."]}, "run_times": {"this_property": ["r²SCAN single point, 2 runs (9 atoms): 7 s (72 k-points) and 10 s (225 k-points) on 4 vCPUs (AMD EPYC).", "r²SCAN single point with band energies, 2 runs (9 atoms, 144 k-points): 10 s (bands at 97 k-points) and 25 s (bands at 341 k-points) on 16 vCPUs (AMD EPYC).", "r²SCAN single point with band energies, 2 runs (9 atoms, 144 k-points): 15 s (bands at 50 k-points) and 17 s (bands at 49 k-points) on 4 vCPUs (AMD EPYC).", "r²SCAN+SOC single point with band energies, 10 runs (9 atoms, 144 k-points): from 13 s (bands at 5 k-points) to 30 s (bands at 103 k-points) on 16 vCPUs, summing to 3.7 min.", "Gaussian-process model of a hybrid's correction to the bands, 3 runs: 2 s each on 4 vCPUs (AMD EPYC), summing to 6 s.", "HSE06+SOC single point with band energies, 3 runs (9 atoms, 25 k-points, light settings): from 2.3 min (bands at 9 k-points) to 2.4 min (bands at 12 k-points) on 16 vCPUs (AMD EPYC), summing to 7.0 min.", "r²SCAN+SOC single point with band energies, 22 runs (9 atoms, 144 k-points): from 48 s to 3.8 min (both of those: bands at 106 k-points) on 16 vCPUs (Intel Xeon), summing to 30 min.", "BoltzTraP2, band interpolation and Boltzmann transport, 4 runs (9 atoms, 6 bands): from 72 s (1,369 irreducible k-points) to 2.7 min (2,721 irreducible k-points) on 4 vCPUs (Intel Xeon), summing to 8.1 min.", "Together these used 12 vCPU-hours."]}}